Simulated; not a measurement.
{"material": "amorphous SiO₂/largely crystalline HfO₂ with an oxide layer of Zr", "family": "dipole layers between amorphous silica and largely crystalline hafnia", "design": {"dopant": "Zr", "codopant": null, "share": 50}, "added_cations_1e14_per_cm2": {"Zr": 7.26}, "method": "Learned potentials made this structure. NEP89 quenched the two films, and PET-MAD relaxed them, and then, with every mass set to 25 u, melted the middle of the stack at 5000 K, held it at 3200 K for 4.5 ps, cooled it to 1400 K in 9 ps and then to 100 K, and relaxed it. r²SCAN at 500 eV (PAW, Γ point, dipole correction) then relaxed it for up to 12 steps, towards 0.12 eV/Å. Atoms tagged 0 stayed where the potentials put them, and those tagged 2 moved as one body. The undoped stacks' and crystalline oxides' values were calculated beforehand in the DFT code, with the same PAW files. A threshold shift is the vacuum step of a blank, which is the same stack with a layer of HfO₂, less this stack's.", "check_against_measurements": "This method missed its check: for six elements, differences between mean shifts were 0.32 V off, where 0.25 was allowed and predicting no change gives 0.44. That supports a large change's direction, and not its size. The other quantities are unchecked. No measured shift was compared for Zr.", "limits": "There is no silicon channel, gate metal or fixed charge, and the layer was put at the interface by hand. The potentials have no explicit long-range electrostatics. PET-MAD's energies favour large dipoles more than r²SCAN's do, so it probably exaggerates differences between layers. The slab's free faces can set its gap. The melt's height is fixed by an assumed volume for each oxide, which the added thickness mostly repeats.", "note": "This is one small glass. Its step scatters from glass to glass by 0.6 to 1.2 V, depending on the layer, so only the mean of many is a prediction. A state's shares are as the DFT code divides it among the atoms, and another division would give other shares.", "zero_of_the_shifts": "The blank only adds HfO₂ to HfO₂, which should shift nothing, yet its vacuum step lies 0.26 ± 0.05 V from that of the stack with no layer, for an unknown cause. So the zero of these shifts is unsure by about that much, and those from the blank were mostly more negative than the measured ones. This layer's mean shift is negative from the blank and positive from the stack with no layer, so the calculation doesn't show which way it moves a threshold.", "threshold_shift_of_all_cells_V": {"mean": -0.075, "standard_error": 0.065, "cells": 125, "mean_from_the_stack_with_no_layer": 0.199}, "r2SCAN": {"vacuum_step_hafnia_less_silica_eV": -1.061, "slab_gap_eV": 4.466, "highest_filled_state_shares": {"Si": 0.0, "O": 0.95, "Hf": 0.03, "Zr": 0.02}, "lowest_empty_state_shares": {"Si": 0.01, "O": 0.37, "Hf": 0.21, "Zr": 0.42}, "threshold_shift_V": -0.851, "largest_force_left_eV_per_angstrom": 0.115, "dopants": {"Zr": {"effective_coordination_number": 4.78, "oxygen_bond_angstrom": 2.058, "share_of_its_oxygens_on_Si": 0.4, "share_of_its_oxygens_on_Hf": 0.5}}, "Si_O_Si_bridges": 42, "oxygens_on_one_Si": 12, "O_O_bonds": 0}, "structure_from_the_learned_potentials": {"cell_angstrom": [10.5, 10.5, 29.0], "elements": "Si Si O O O O Si Si O Si Si Si O O Si O O O O O Si Si Si O Si Si O O Si Si O Si O O O O O Si Si O O O O O O O O O O O Si O Si O O O Si O O O Si O O O O O O O O Si Si O O O O O O O O Hf Hf O Hf Hf O O Hf O O Hf Hf O O O Hf O O O O O O O Hf O O Hf Hf Hf Hf O O Hf Hf O O O Hf Hf O O O O O O Hf O O Hf Hf O O O O Hf O O Hf O O O Hf O Hf O Zr O Zr O O O Zr O O O O O Zr Zr Zr O O O Zr Zr O O O O", "tags": "010100010111011111010101011000001110111100011011101101011010000110011010122222112222222112211212121211111112222112212221112122121212211111221111111111111111111111111111", "positions_angstrom": [[0.085, 1.847, 6.199], [0.996, 8.064, 9.171], [5.733, 1.923, 8.862], [2.351, 1.555, 14.746], [9.48, 2.924, 5.568], [9.494, 8.159, 6.139], [8.336, 3.964, 6.195], [1.714, 4.094, 16.549], [6.788, 7.422, 5.909], [3.05, 3.305, 11.367], [6.924, 1.865, 10.017], [4.26, 9.786, 12.997], [6.843, 3.628, 5.62], [3.058, 7.178, 11.342], [4.566, 7.711, 11.093], [3.535, 2.281, 12.493], [5.609, 6.7, 11.8], [0.238, 0.112, 14.436], [8.656, 5.58, 6.09], [0.832, 5.434, 11.45], [0.212, 9.227, 6.49], [0.132, 3.989, 11.183], [4.4, 2.756, 8.466], [9.439, 3.56, 12.195], [8.275, 7.118, 6.571], [8.812, 7.523, 9.642], [1.103, 8.863, 10.566], [4.267, 8.167, 5.128], [3.259, 9.254, 5.878], [3.869, 7.798, 8.246], [1.657, 8.867, 5.766], [5.261, 3.991, 5.881], [7.208, 2.434, 13.173], [8.063, 6.787, 10.889], [10.282, 7.623, 15.537], [4.216, 2.88, 5.256], [4.843, 9.217, 11.602], [6.83, 0.862, 12.885], [7.17, 6.591, 12.245], [3.62, 3.198, 9.85], [1.594, 2.156, 5.65], [10.28, 0.24, 6.003], [2.362, 7.375, 8.674], [4.838, 7.828, 9.514], [4.22, 8.538, 14.009], [8.092, 7.309, 8.191], [8.367, 1.595, 9.315], [2.726, 10.193, 12.705], [7.102, 3.331, 10.748], [3.715, 9.208, 7.448], [7.791, 3.606, 12.21], [9.02, 9.061, 10.18], [5.203, 6.975, 5.807], [7.415, 5.069, 12.73], [8.313, 3.641, 7.775], [10.495, 0.462, 11.655], [10.226, 9.425, 11.259], [0.012, 2.103, 7.8], [10.319, 6.948, 9.342], [4.516, 6.73, 7.246], [3.172, 1.799, 5.927], [5.078, 5.465, 5.181], [3.427, 1.845, 7.538], [1.4, 2.922, 11.449], [10.057, 3.754, 9.709], [3.462, 0.288, 5.37], [4.916, 3.97, 7.493], [7.822, 10.499, 13.823], [6.772, 0.779, 11.236], [9.313, 2.744, 8.669], [2.219, 6.04, 12.127], [0.502, 9.185, 8.108], [6.332, 6.272, 16.441], [4.318, 4.264, 22.06], [1.841, 2.508, 23.817], [4.65, 6.013, 23.871], [9.9, 2.506, 23.872], [1.842, 6.011, 23.818], [3.242, 4.761, 12.022], [9.766, 6.272, 17.21], [3.208, 9.51, 22.344], [7.09, 9.512, 23.816], [5.795, 7.759, 23.446], [0.544, 4.256, 23.447], [4.318, 0.761, 22.06], [1.79, 7.761, 21.859], [0.543, 7.757, 23.446], [3.324, 7.78, 18.398], [8.921, 9.803, 16.406], [0.546, 0.757, 23.447], [8.458, 9.509, 22.344], [0.478, 7.778, 18.223], [5.654, 6.052, 19.684], [9.57, 0.758, 22.059], [7.03, 4.289, 16.203], [7.04, 7.757, 21.859], [0.495, 9.564, 20.001], [1.841, 9.509, 23.817], [0.572, 2.921, 16.7], [7.092, 6.012, 23.819], [7.317, 7.537, 13.59], [8.273, 9.464, 20.116], [6.834, 4.332, 19.75], [1.203, 5.659, 16.501], [8.227, 2.568, 20.2], [1.806, 7.874, 19.707], [1.597, 4.151, 19.74], [3.207, 6.013, 22.345], [5.793, 0.76, 23.447], [4.65, 9.51, 23.871], [7.088, 2.509, 23.816], [4.445, 9.528, 18.661], [9.593, 9.394, 18.481], [9.901, 6.007, 23.869], [1.79, 4.26, 21.861], [5.736, 9.592, 20.142], [8.457, 2.507, 22.345], [8.458, 6.008, 22.344], [4.648, 2.513, 23.872], [8.11, 5.972, 20.286], [5.797, 0.568, 18.024], [2.161, 9.222, 16.008], [9.568, 4.256, 22.06], [0.39, 2.419, 19.694], [3.208, 2.512, 22.344], [7.04, 0.759, 21.86], [2.941, 2.521, 20.124], [5.793, 4.261, 23.448], [9.492, 2.745, 18.235], [7.038, 4.261, 21.861], [8.471, 7.625, 18.189], [1.79, 0.762, 21.86], [9.569, 7.759, 22.057], [7.048, 7.678, 19.717], [8.748, 5.234, 15.901], [2.453, 5.962, 20.155], [6.948, 0.823, 19.792], [2.68, 3.936, 17.924], [4.319, 7.762, 22.058], [9.9, 9.507, 23.871], [1.621, 0.757, 19.676], [10.492, 4.752, 18.632], [4.787, 6.305, 17.785], [3.013, 9.572, 20.198], [7.286, 0.482, 16.447], [9.928, 8.592, 12.617], [4.141, 2.888, 14.554], [5.442, 4.258, 17.826], [8.376, 0.838, 18.315], [5.659, 4.11, 14.745], [5.735, 7.684, 15.055], [4.67, 2.052, 16.256], [0.409, 0.494, 17.922], [5.286, 0.528, 13.436], [7.842, 2.376, 16.227], [5.699, 2.501, 19.751], [9.289, 9.043, 14.421], [2.001, 7.319, 15.411], [4.349, 2.443, 18.195], [3.898, 6.813, 15.973], [2.709, 4.048, 15.286], [6.204, 9.366, 15.779], [1.452, 1.089, 12.934], [1.38, 0.478, 16.107], [5.769, 8.071, 18.122], [3.059, 0.692, 18.138], [8.02, 4.15, 18.155], [1.902, 6.582, 13.588]]}, "structure_after_r2SCAN": {"cell_angstrom": [10.5, 10.5, 29.0], "elements": "Si Si O O O O Si Si O Si Si Si O O Si O O O O O Si Si Si O Si Si O O Si Si O Si O O O O O Si Si O O O O O O O O O O O Si O Si O O O Si O O O Si O O O O O O O O Si Si O O O O O O O O Hf Hf O Hf Hf O O Hf O O Hf Hf O O O Hf O O O O O O O Hf O O Hf Hf Hf Hf O O Hf Hf O O O Hf Hf O O O O O O Hf O O Hf Hf O O O O Hf O O Hf O O O Hf O Hf O Zr O Zr O O O Zr O O O O O Zr Zr Zr O O O Zr Zr O O O O", "tags": "010100010111011111010101011000001110111100011011101101011010000110011010122222112222222112211212121211111112222112212221112122121212211111221111111111111111111111111111", "positions_angstrom": [[0.085, 1.847, 6.199], [0.993, 8.056, 9.161], [5.733, 1.923, 8.862], [2.259, 1.457, 14.66], [9.48, 2.924, 5.568], [9.494, 8.159, 6.139], [8.336, 3.964, 6.195], [1.552, 3.993, 16.376], [6.788, 7.422, 5.909], [3.007, 3.316, 11.32], [6.926, 1.87, 10.004], [4.196, 9.824, 12.93], [6.843, 3.628, 5.62], [3.064, 7.173, 11.33], [4.565, 7.72, 11.088], [3.497, 2.255, 12.394], [5.606, 6.736, 11.848], [0.109, 0.08, 14.258], [8.656, 5.58, 6.09], [0.808, 5.458, 11.411], [0.212, 9.227, 6.49], [0.108, 4.015, 11.156], [4.4, 2.756, 8.466], [9.431, 3.572, 12.176], [8.275, 7.118, 6.571], [8.814, 7.512, 9.622], [1.082, 8.855, 10.552], [4.267, 8.167, 5.128], [3.259, 9.254, 5.878], [3.869, 7.798, 8.246], [1.657, 8.867, 5.766], [5.261, 3.991, 5.881], [7.203, 2.439, 13.145], [8.056, 6.76, 10.85], [10.093, 7.501, 15.418], [4.216, 2.88, 5.256], [4.845, 9.233, 11.57], [6.761, 0.888, 12.86], [7.188, 6.585, 12.21], [3.606, 3.24, 9.816], [1.594, 2.156, 5.65], [10.28, 0.24, 6.003], [2.362, 7.375, 8.674], [4.848, 7.815, 9.508], [4.153, 8.601, 13.958], [8.092, 7.309, 8.191], [8.374, 1.593, 9.317], [2.675, 10.206, 12.556], [7.1, 3.337, 10.728], [3.715, 9.208, 7.448], [7.785, 3.609, 12.188], [8.992, 9.058, 10.118], [5.203, 6.975, 5.807], [7.403, 5.068, 12.71], [8.313, 3.641, 7.775], [10.427, 0.488, 11.522], [10.19, 9.437, 11.193], [0.012, 2.103, 7.8], [10.319, 6.938, 9.322], [4.516, 6.73, 7.246], [3.172, 1.799, 5.927], [5.078, 5.465, 5.181], [3.427, 1.845, 7.538], [1.364, 2.943, 11.387], [10.031, 3.786, 9.686], [3.462, 0.288, 5.37], [4.916, 3.97, 7.493], [7.694, 10.493, 13.822], [6.746, 0.784, 11.218], [9.313, 2.744, 8.669], [2.188, 6.055, 12.106], [0.502, 9.185, 8.108], [6.187, 6.174, 16.308], [4.146, 4.174, 21.878], [1.669, 2.418, 23.636], [4.478, 5.923, 23.69], [9.728, 2.416, 23.69], [1.669, 5.921, 23.636], [3.189, 4.755, 12.021], [9.568, 6.142, 17.073], [3.035, 9.42, 22.163], [6.918, 9.422, 23.634], [5.623, 7.669, 23.264], [0.372, 4.166, 23.265], [4.146, 0.671, 21.879], [1.618, 7.671, 21.677], [0.371, 7.667, 23.264], [3.142, 7.688, 18.198], [8.902, 9.789, 16.248], [0.374, 0.667, 23.266], [8.286, 9.419, 22.162], [0.309, 7.646, 18.068], [5.496, 5.975, 19.521], [9.398, 0.668, 21.878], [6.876, 4.192, 16.045], [6.868, 7.667, 21.677], [0.349, 9.465, 19.823], [1.669, 9.419, 23.636], [0.426, 2.804, 16.52], [6.92, 5.922, 23.637], [7.382, 7.541, 13.538], [8.115, 9.373, 19.942], [6.666, 4.253, 19.568], [1.022, 5.551, 16.379], [8.085, 2.474, 20.011], [1.652, 7.776, 19.527], [1.462, 4.059, 19.566], [3.034, 5.923, 22.163], [5.621, 0.67, 23.265], [4.477, 9.42, 23.69], [6.916, 2.419, 23.634], [4.288, 9.438, 18.479], [9.45, 9.298, 18.328], [9.729, 5.917, 23.688], [1.618, 4.17, 21.68], [5.563, 9.505, 19.968], [8.285, 2.417, 22.164], [8.285, 5.918, 22.162], [4.475, 2.423, 23.691], [7.955, 5.883, 20.096], [5.634, 0.465, 17.843], [1.905, 9.168, 15.96], [9.396, 4.166, 21.879], [0.254, 2.345, 19.58], [3.035, 2.422, 22.162], [6.868, 0.669, 21.678], [2.798, 2.44, 19.953], [5.62, 4.171, 23.266], [9.346, 2.641, 18.149], [6.865, 4.171, 21.68], [8.3, 7.557, 18.0], [1.618, 0.672, 21.678], [9.396, 7.669, 21.876], [6.882, 7.59, 19.536], [8.587, 5.122, 15.722], [2.314, 5.868, 19.974], [6.777, 0.718, 19.608], [2.525, 3.828, 17.739], [4.147, 7.672, 21.876], [9.728, 9.417, 23.689], [1.476, 0.674, 19.509], [10.331, 4.621, 18.472], [4.62, 6.214, 17.626], [2.855, 9.48, 20.01], [7.188, 0.396, 16.264], [9.867, 8.595, 12.532], [4.019, 2.845, 14.425], [5.284, 4.18, 17.7], [8.204, 0.731, 18.146], [5.497, 4.106, 14.564], [5.618, 7.569, 14.905], [4.609, 2.024, 16.109], [0.225, 0.476, 17.823], [5.203, 0.583, 13.388], [7.673, 2.291, 16.056], [5.553, 2.399, 19.583], [9.115, 8.901, 14.317], [1.825, 7.264, 15.401], [4.213, 2.342, 18.033], [3.765, 6.758, 15.813], [2.532, 3.98, 15.101], [6.209, 9.184, 15.664], [1.367, 1.061, 12.84], [1.127, 0.449, 15.963], [5.593, 7.978, 17.96], [2.904, 0.625, 17.968], [7.871, 4.063, 17.986], [1.829, 6.615, 13.545]]}, "run_times": ["melt and quench of 2 cells with the learned potential PET-MAD, 64 runs (168 atoms): 2,068 to 5,684 s each on 4 vCPUs (AMD EPYC, Intel Xeon).", "r²SCAN relaxation, 127 runs (168 atoms): 86 to 1,013 s each on 16 vCPUs (AMD EPYC, Intel Xeon).", "HSE06 single point, 4 runs (168 atoms): 453 to 601 s each on 16 vCPUs (AMD EPYC)."]}